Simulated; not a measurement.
{"formula": "CeYZn2As2O2", "space_group": "P4mm", "property": "orbital make-up of the electronic states", "method": {"name": "r²SCAN, with Löwdin's projections of the states", "program": "our DFT code", "known_error": "In our tests on 61 crystals, our DFT code and VASP agreed within 0.05 eV on a centre and 1 point on a share nine times in ten, but another choice of orbitals often changes a share by 10 to 60% of itself, and typically moves a centre by 0.1 eV, or by 0.3 for an early metal's d and 0.7 for a metal's p."}, "notes": ["Our DFT code projects the states on free atoms' orbitals, made orthogonal by Löwdin's method, and our own script averages over energy, so counts and shares are approximate.", "A shell's centre is the mean energy of the middle 80% of its filled states, over all its element's atoms, and its marks are the means around their 10% and 90% points. Its count includes its share of the bonds, so a formally empty shell has one too.", "What a shell has below the lowest energy that is counted, as in the 2s bands of N, O and F, is left out, so its count can be short.", "In our tests against measurement (in arXiv:1505.05245 and arXiv:2007.11150), r²SCAN put the d states of Zn and Cd 1.6 to 3.2 eV too high.", "Energies are from the valence-band top, and states are counted down to −12 eV, or −17 for Zn 3d and As 4s. A shell may have gaps between its marks, so its centre is a mean and needn't be a level. Weight in a distant band can pull a mark far out, and the centre too.", "The shares of the highest filled and the lowest empty state are means over any states that are degenerate with them. Those within 0.3 eV can differ, since a flatter band nearby can outweigh that state.", "The rest of the states lies in shells that aren't named, such as most elements' outer s, or in no orbital, as between the atoms. Most metals' empty p shells aren't projected on, so their neighbours' counts and shares take in part of that weight.", "The d shells of Ce and Y are wide enough to take in part of the neighbours' states, so their weight in the filled states can be too high.", "These states are calculated without spin–orbit coupling, which would split Ce 4f.", "The remaining notes are on the crystal's structure and ground state.", "r²SCAN leaves the 4f electron of trivalent Ce at the Fermi level, which can make an insulator a metal. A partly filled 4f shell has several states in r²SCAN, and a calculation can end in one that is up to 0.1 eV per atom above the lowest.", "Beside the open 4f shell of trivalent Ce, Eu or Yb, the gap in r²SCAN usually opens at the 4f levels, and was 4 to 8 times too narrow in our tests on five oxides.", "r²SCAN can choose the wrong magnetic order, or give one to a crystal that really has none."], "caution": "The crystal's structure or ground state is in some doubt; see the notes after the results.", "values": {"filled_shells": {"Ce 5d": {"electrons_per_atom": 1.3, "centre_eV": -5.1, "lower_mark_eV": -6.6, "upper_mark_eV": -2.5}, "Ce 4f": {"electrons_per_atom": 1.2, "centre_eV": -0.58, "lower_mark_eV": -4.3, "upper_mark_eV": 0.0}, "Y 4d": {"electrons_per_atom": 1.3, "centre_eV": -5.15, "lower_mark_eV": -6.5, "upper_mark_eV": -2.8}, "Zn 3d": {"electrons_per_atom": 10.0, "centre_eV": -8.31, "lower_mark_eV": -8.7, "upper_mark_eV": -8.0}, "As 4s": {"electrons_per_atom": 1.7, "centre_eV": -11.65, "lower_mark_eV": -12.8, "upper_mark_eV": -6.4}, "As 4p": {"electrons_per_atom": 4.4, "centre_eV": -3.49, "lower_mark_eV": -6.5, "upper_mark_eV": -1.7}, "O 2p": {"electrons_per_atom": 4.8, "centre_eV": -5.01, "lower_mark_eV": -6.0, "upper_mark_eV": -3.8}}, "shares_within_0.3_eV_of_the_valence_band_top_percent": {"Ce 4f": 94, "As 4p": 2, "Ce 5d": 1, "O 2p": 1, "Y 4d": 1, "the rest": 1}, "shares_within_0.3_eV_of_the_conduction_band_bottom_percent": {"Ce 4f": 55, "Ce 5d": 14, "As 4p": 3, "Y 4d": 2, "O 2p": 1, "the rest": 25}, "shares_of_the_highest_filled_state_percent": {"Ce 4f": 91, "As 4p": 4, "O 2p": 2, "Ce 5d": 2, "the rest": 1}, "shares_of_the_lowest_empty_state_percent": {"Ce 4f": 49, "Ce 5d": 13, "Y 4d": 3, "As 4p": 1, "O 2p": 1, "the rest": 33}, "other_spins_edge_below_the_valence_band_top_eV": 0.84, "other_spins_edge_above_the_conduction_band_bottom_eV": 0.18, "top_and_bottom_have_opposite_spins": false}, "structure": {"cell": {"a": 3.995, "c": 8.967}, "sites": [["Ce", "1a", 0, 0, 0], ["Y", "1b", 0.5, 0.5, 0.2547], ["Zn", "2c", 0.5, 0, 0.6297], ["As", "1a", 0, 0, 0.4541], ["As", "1b", 0.5, 0.5, 0.8059], ["O", "2c", 0.5, 0, 0.1384]], "relaxed_in": "r²SCAN", "starting_structure": "a calculated one from the Open Quantum Materials Database"}, "ground_state": {"method": "r²SCAN", "program": "our DFT code", "energy_above_hull_meV_per_atom": 6, "magnetic_order": "ferromagnetic", "kind_of_order_is_decided_in_this_method": false}, "notes_on_the_results": {"notes": ["The remaining notes are on the crystal's structure and ground state.", "The magnetic order is undecided, since the lowest states are too close to rank with confidence.", "In its magnetic order, a distortion shifts atoms by up to 0.03 Å, which is averaged out in the structure that is given.", "The search for the ground state has two passes, and its times and messages cover both. That descent is used where it ends clearly lower. The competing phases had no such descent, so a magnetic one may have a lower state too, which would raise the crystal against it.", "The filling of the orbitals can lower the symmetry, and so split sites and k-points that would be equivalent. The space group, polarity and names of k-points here are those of the structure with any slight distortion averaged out. To within 0.01 Å, the relaxed atoms themselves have the space group Pm."]}, "run_times": {"this_property": ["Our DFT code, r²SCAN single point with density of states (8 atoms, 256 k-points, 1,372-point k-mesh for the density of states, spin-polarised): 15 min on 4 vCPUs (Intel Xeon)."]}}